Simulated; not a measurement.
{"material": "Co(0001) on AlN(11−20) (wurtzite structure)", "family": "metal films on covalent crystals", "design": {"metal": "Co(0001)", "substrate": "AlN(11-20)"}, "interface": "Co(0001) on AlN(11−20) (wurtzite structure)", "metal_structure": "hcp", "model": "A clean film on a clean face, at 0 K. It is strained to a common cell with at least six of its atoms to a layer, and never to a smaller one or a multiple of that, even where the two lattices match, so it usually meets the face at many different sites. The work of adhesion is the work to part them, or twice the metal's surface energy if that is less. The contact angle follows from it by the Young–Dupré equation.", "method": "r²SCAN+rVV10 with PAW at 450 eV, in the DFT code. The learned potential PET-MAD searched for the face's reconstruction and the film's placing, and DFT relaxed the lowest that it found, with the ceramic's lower half held and the film's outer layers rigid. There is no dipole correction. Each material's crystal and surface energy, and an insulator's band edges, were calculated once beforehand, and aren't among this design's timed runs.", "check_against_measurements": {"summary": "This method failed its check. The work of adhesion was compared with published wetting, mostly read at second hand. Nearly all is of liquid drops, whose works were divided by 0.78, the median ratio of the liquids' measured tensions to the calculated surface energies. On 27 pairs, changes were 0.65 J/m² off, where 0.45 was allowed and predicting none gives 0.61, and the values were 0.7 J/m² too high on average, perhaps because the measured faces were oxidised. Changes of metal on one crystal were 0.44 off, against 0.70, and changes of crystal 0.92, against 0.36. The angle was not scored, and the height and the barrier are unchecked. Only six of the listed crystals were compared, and no film of Sb, Bi or a compound.", "properties": {}}, "warnings": ["The pair was screened for reactions by a potential with no spin, which can miss this metal's."], "work_of_adhesion_J_per_m2": 2.18, "work_to_part_J_per_m2": 2.18, "work_to_part_before_sides_relax_J_per_m2": 2.89, "work_to_part_by_PET_MAD_J_per_m2": 2.48, "given_back_as_sides_relax_J_per_m2": {"film": 0.36, "ceramic": 0.34}, "contact_angle_degrees": 98, "metal_surface_energy_J_per_m2": 2.55, "ceramic_surface_energy_mean_of_both_faces_J_per_m2": 2.71, "first_layer_above_highest_ceramic_atom_angstrom": 1.98, "first_layer_to_nearest_ceramic_atom": {"Co–Al": {"least_angstrom": 2.4, "mean_angstrom": 2.61, "film_atoms": 15, "film_atoms_near_the_least": 12, "near_means_within_angstrom": 0.35}, "Co–N": {"least_angstrom": 1.95, "mean_angstrom": 2.55, "film_atoms": 15, "film_atoms_near_the_least": 6, "near_means_within_angstrom": 0.35}}, "in_the_top_angstrom_of_a_cell_of_the_bare_face": "2 N and 2 Al", "area_angstrom2": 80.2, "film_principal_strains": [0.0527, -0.0347], "angle_as_laid_between_film_shortest_in_plane_bond_and_face_shortest_repeat_degrees": 17.2, "k_mesh": [4, 3, 1], "electron_barrier_with_HSE06_edges_eV": 2.97, "ceramic_HSE06_gap_on_its_mesh_eV": 5.63, "barrier_range_over_the_middle_atoms_eV": 0.14, "barrier_definition": "The bulk's HSE06 conduction edge, lined up on the electrostatic potential at the slab's middle atoms, less the slab's r²SCAN+rVV10 Fermi level. The range is the span of those atoms' line-ups. That span is between single sites of a thin, relaxed slab, and isn't the mean's error. In 173 test designs the innermost atoms alone moved the mean by at most about 0.25 eV.", "bulk_HSE06_and_r2SCAN_edges_seconds_on_16_CPUs": 20, "structure_relaxed_by_PET_MAD": {"cell_angstrom": [[-5.374, 4.973, 0.0], [-5.374, -9.945, 0.0], [0.0, 0.0, 26.526]], "elements": ["Al", "Al", "Al", "Al", "Al", "Al", "N", "N", "N", "N", "N", "N", "Al", "Al", "Al", "N", "N", "N", "Al", "Al", "Al", "N", "N", "N", "Al", "Al", "Al", "N", "N", "N", "Al", "Al", "Al", "N", "N", "N", "Al", "Al", "Al", "Al", "Al", "Al", "N", "N", "N", "N", "N", "N", "Al", "Al", "Al", "Al", "Al", "Al", "N", "N", "N", "N", "N", "N", "Al", "Al", "Al", "N", "N", "N", "Al", "Al", "Al", "N", "N", "N", "Co", "Co", "Co", "Co", "Co", "Co", "Co", "Co", "Co", "Co", "Co", "Co", "Co", "Co", "Co", "Co", "Co", "Co", "Co", "Co", "Co", "Co", "Co", "Co", "Co", "Co", "Co", "Co", "Co", "Co", "Co", "Co", "Co", "Co", "Co", "Co", "Co", "Co", "Co", "Co", "Co", "Co", "Co", "Co", "Co", "Co", "Co", "Co", "Co", "Co", "Co", "Co", "Co", "Co", "Co", "Co", "Co", "Co", "Co", "Co"], "positions_angstrom": [[-6.111, -5.057, 5.665], [-0.736, -0.084, 5.665], [-6.111, -0.084, 5.665], [-4.64, -7.544, 5.665], [-4.64, 2.401, 5.665], [-4.64, -2.572, 5.665], [-6.269, -1.848, 5.5], [-6.269, -6.821, 5.5], [-6.269, 3.124, 5.5], [-9.856, -4.335, 5.5], [-4.481, 0.638, 5.5], [-4.481, -4.335, 5.5], [-8.949, -4.956, 6.987], [-3.575, 0.017, 6.987], [-3.575, -4.956, 6.987], [-8.956, -1.881, 7.018], [-3.582, 3.092, 7.018], [-3.582, -1.881, 7.018], [-7.175, -2.469, 6.987], [-7.175, -7.442, 6.987], [-1.8, -2.469, 6.987], [-7.168, -4.367, 7.019], [-1.794, 0.606, 7.019], [-7.168, 0.606, 7.019], [-6.27, -4.969, 8.59], [-0.896, 0.004, 8.59], [-6.27, 0.004, 8.59], [-6.27, -1.894, 8.59], [-6.27, -6.867, 8.59], [-6.27, 3.078, 8.59], [-4.479, -7.456, 8.59], [-4.479, 2.49, 8.59], [-4.479, -2.483, 8.59], [-9.853, -4.38, 8.59], [-4.479, 0.592, 8.59], [-4.479, -4.38, 8.59], [-8.947, -4.971, 10.122], [-3.588, -0.001, 10.125], [-3.58, -4.975, 10.133], [-7.172, -2.482, 10.131], [-7.162, -7.463, 10.124], [-1.796, -2.487, 10.126], [-8.958, -1.895, 10.168], [-3.577, 3.076, 10.148], [-3.59, -1.9, 10.138], [-7.157, -4.376, 10.142], [-1.797, 0.586, 10.143], [-7.166, 0.588, 10.171], [-6.266, -4.975, 11.698], [-0.876, 0.0, 11.688], [-6.272, 0.001, 11.74], [-4.471, -7.461, 11.735], [-4.478, 2.475, 11.706], [-4.506, -2.489, 11.68], [-6.289, -1.885, 11.702], [-6.228, -6.847, 11.66], [-6.25, 3.081, 11.672], [-9.861, -4.367, 11.659], [-4.504, 0.599, 11.677], [-4.482, -4.383, 11.698], [-8.986, -4.994, 13.172], [-3.554, -0.001, 13.158], [-3.634, -4.952, 13.246], [-8.968, -1.932, 13.376], [-3.558, 3.08, 13.21], [-3.561, -1.866, 13.133], [-7.16, -2.523, 13.225], [-7.147, -7.44, 13.147], [-1.78, -2.446, 13.189], [-7.217, -4.389, 13.174], [-1.789, 0.633, 13.174], [-7.174, 0.602, 13.346], [-7.418, -4.65, 15.086], [-9.669, -3.219, 14.95], [-10.247, -5.499, 15.255], [-10.839, -7.855, 15.245], [-11.516, -10.181, 14.907], [-11.974, -12.432, 15.472], [-11.292, -1.542, 15.246], [-12.051, -3.936, 15.04], [-12.6, -6.224, 15.313], [-13.277, -8.668, 15.19], [-14.037, -11.113, 15.26], [-8.524, -7.099, 15.126], [-14.49, -4.52, 15.422], [-14.988, -6.878, 14.947], [-15.759, -9.22, 15.243], [-8.114, -3.436, 17.02], [-9.864, -1.832, 17.141], [-10.549, -4.11, 17.03], [-11.245, -6.483, 17.154], [-11.867, -8.79, 17.103], [-12.612, -11.049, 17.138], [-11.628, -0.118, 17.116], [-12.364, -2.493, 17.053], [-12.978, -4.788, 17.153], [-13.736, -7.157, 17.071], [-14.422, -9.53, 17.094], [-8.669, -5.73, 17.048], [-9.419, -8.04, 17.163], [-10.236, -10.525, 17.058], [-16.034, -7.831, 17.183], [-7.624, -4.847, 19.023], [-9.415, -3.19, 19.023], [-10.132, -5.51, 19.023], [-10.848, -7.831, 19.023], [-11.565, -10.151, 19.023], [-12.281, -12.472, 19.023], [-11.206, -1.532, 19.023], [-11.923, -3.853, 19.023], [-12.64, -6.173, 19.023], [-13.356, -8.494, 19.023], [-14.073, -10.814, 19.023], [-8.34, -7.168, 19.023], [-14.431, -4.516, 19.023], [-15.148, -6.836, 19.023], [-15.864, -9.157, 19.023], [-7.982, -3.521, 21.026], [-9.773, -1.864, 21.026], [-10.49, -4.184, 21.026], [-11.206, -6.505, 21.026], [-11.923, -8.825, 21.026], [-12.64, -11.146, 21.026], [-11.565, -0.206, 21.026], [-12.281, -2.527, 21.026], [-12.998, -4.847, 21.026], [-13.714, -7.168, 21.026], [-14.431, -9.488, 21.026], [-8.698, -5.842, 21.026], [-9.415, -8.162, 21.026], [-10.132, -10.483, 21.026], [-16.223, -7.831, 21.026]]}, "structure_relaxed_by_DFT": {"cell_angstrom": [[-5.374, 4.973, 0.0], [-5.374, -9.945, 0.0], [0.0, 0.0, 26.526]], "elements": ["Al", "Al", "Al", "Al", "Al", "Al", "N", "N", "N", "N", "N", "N", "Al", "Al", "Al", "N", "N", "N", "Al", "Al", "Al", "N", "N", "N", "Al", "Al", "Al", "N", "N", "N", "Al", "Al", "Al", "N", "N", "N", "Al", "Al", "Al", "Al", "Al", "Al", "N", "N", "N", "N", "N", "N", "Al", "Al", "Al", "Al", "Al", "Al", "N", "N", "N", "N", "N", "N", "Al", "Al", "Al", "N", "N", "N", "Al", "Al", "Al", "N", "N", "N", "Co", "Co", "Co", "Co", "Co", "Co", "Co", "Co", "Co", "Co", "Co", "Co", "Co", "Co", "Co", "Co", "Co", "Co", "Co", "Co", "Co", "Co", "Co", "Co", "Co", "Co", "Co", "Co", "Co", "Co", "Co", "Co", "Co", "Co", "Co", "Co", "Co", "Co", "Co", "Co", "Co", "Co", "Co", "Co", "Co", "Co", "Co", "Co", "Co", "Co", "Co", "Co", "Co", "Co", "Co", "Co", "Co", "Co", "Co", "Co"], "positions_angstrom": [[-6.111, -5.057, 5.665], [-0.736, -0.084, 5.665], [-6.111, -0.084, 5.665], [-4.64, -7.544, 5.665], [-4.64, 2.401, 5.665], [-4.64, -2.572, 5.665], [-6.269, -1.848, 5.5], [-6.269, -6.821, 5.5], [-6.269, 3.124, 5.5], [-9.856, -4.335, 5.5], [-4.481, 0.638, 5.5], [-4.481, -4.335, 5.5], [-8.949, -4.956, 6.987], [-3.575, 0.017, 6.987], [-3.575, -4.956, 6.987], [-8.956, -1.881, 7.018], [-3.582, 3.092, 7.018], [-3.582, -1.881, 7.018], [-7.175, -2.469, 6.987], [-7.175, -7.442, 6.987], [-1.8, -2.469, 6.987], [-7.168, -4.367, 7.019], [-1.794, 0.606, 7.019], [-7.168, 0.606, 7.019], [-6.27, -4.969, 8.59], [-0.896, 0.004, 8.59], [-6.27, 0.004, 8.59], [-6.27, -1.894, 8.59], [-6.27, -6.867, 8.59], [-6.27, 3.078, 8.59], [-4.479, -7.456, 8.59], [-4.479, 2.49, 8.59], [-4.479, -2.483, 8.59], [-9.853, -4.38, 8.59], [-4.479, 0.592, 8.59], [-4.479, -4.38, 8.59], [-8.952, -4.97, 10.13], [-3.583, -0.001, 10.128], [-3.581, -4.976, 10.134], [-7.17, -2.486, 10.136], [-7.161, -7.461, 10.13], [-1.793, -2.485, 10.13], [-8.959, -1.897, 10.154], [-3.576, 3.078, 10.14], [-3.584, -1.898, 10.126], [-7.159, -4.382, 10.138], [-1.792, 0.588, 10.143], [-7.168, 0.59, 10.147], [-6.266, -4.979, 11.704], [-0.882, 0.002, 11.705], [-6.27, -0.001, 11.711], [-4.464, -7.457, 11.737], [-4.479, 2.481, 11.701], [-4.501, -2.49, 11.67], [-6.277, -1.89, 11.692], [-6.239, -6.862, 11.679], [-6.248, 3.089, 11.67], [-9.863, -4.369, 11.674], [-4.498, 0.601, 11.667], [-4.483, -4.381, 11.695], [-8.949, -5.006, 13.167], [-3.565, 0.009, 13.166], [-3.576, -4.961, 13.215], [-8.936, -1.889, 13.295], [-3.566, 3.084, 13.2], [-3.536, -1.855, 13.101], [-7.164, -2.532, 13.224], [-7.192, -7.469, 13.142], [-1.783, -2.469, 13.179], [-7.212, -4.385, 13.166], [-1.802, 0.613, 13.206], [-7.17, 0.627, 13.248], [-7.446, -4.611, 15.199], [-9.478, -3.102, 15.004], [-10.145, -5.297, 15.406], [-10.781, -7.658, 15.307], [-11.454, -10.035, 14.886], [-11.891, -12.272, 15.527], [-11.246, -1.485, 15.398], [-12.027, -3.786, 15.163], [-12.573, -6.049, 15.334], [-13.269, -8.569, 15.339], [-13.987, -10.937, 15.401], [-8.459, -7.003, 15.261], [-14.56, -4.49, 15.542], [-14.99, -6.825, 14.923], [-15.737, -9.17, 15.371], [-8.036, -3.206, 17.155], [-9.82, -1.584, 17.284], [-10.526, -3.86, 17.198], [-11.226, -6.239, 17.3], [-11.846, -8.571, 17.212], [-12.572, -10.87, 17.287], [-11.642, 0.074, 17.275], [-12.372, -2.291, 17.246], [-12.995, -4.587, 17.289], [-13.709, -6.952, 17.182], [-14.378, -9.278, 17.294], [-8.682, -5.526, 17.219], [-9.412, -7.882, 17.295], [-10.191, -10.328, 17.318], [-16.098, -7.641, 17.369], [-7.566, -4.816, 19.284], [-9.357, -3.158, 19.284], [-10.074, -5.478, 19.284], [-10.79, -7.799, 19.284], [-11.507, -10.12, 19.284], [-12.224, -12.44, 19.284], [-11.149, -1.5, 19.284], [-11.865, -3.821, 19.284], [-12.582, -6.142, 19.284], [-13.298, -8.462, 19.284], [-14.015, -10.783, 19.284], [-8.282, -7.136, 19.284], [-14.373, -4.484, 19.284], [-15.09, -6.804, 19.284], [-15.806, -9.125, 19.284], [-7.924, -3.489, 21.287], [-9.715, -1.832, 21.287], [-10.432, -4.152, 21.287], [-11.149, -6.473, 21.287], [-11.865, -8.794, 21.287], [-12.582, -11.114, 21.287], [-11.507, -0.174, 21.287], [-12.224, -2.495, 21.287], [-12.94, -4.815, 21.287], [-13.657, -7.136, 21.287], [-14.373, -9.457, 21.287], [-8.641, -5.81, 21.287], [-9.357, -8.13, 21.287], [-10.074, -10.451, 21.287], [-16.165, -7.799, 21.287]]}, "run_times": ["search of a film's placings with PET-MAD (132 atoms): 86 s on 16 vCPUs (Intel Xeon).", "r²SCAN+rVV10 relaxation of a slab (132 atoms): 698 s on 60 vCPUs (AMD EPYC).", "r²SCAN+rVV10 relaxation of a slab, 4 runs (60 to 72 atoms): 87 to 4,024 s each on 16 vCPUs (Intel Xeon).", "r²SCAN+rVV10 levels of a slab (132 atoms): 177 s on 60 vCPUs (AMD EPYC)."]}